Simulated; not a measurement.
{"formula": "V2Fe3Zn", "space_group": "P4/mmm", "property": "optical response and colour of a metal", "method": {"name": "r²SCAN", "program": "dft", "known_error": "In our tests on 21 metals, its reflectance near 633 nm missed the measured one by 4 percentage points in the median, but by 19 to 28 in copper, TiN and AuAl₂, and in an earlier test by 38 in VN."}, "notes": ["The spectrum is that of independent particles, without local fields or spin–orbit coupling. The free electrons' damping isn't calculated, but taken as 0.1 eV. The transitions between bands are smeared by 0.1 eV, and their lifetimes, which would smooth peaks and dips, are left out.", "A reflectance is a flat surface's at normal incidence, and the colour is that of its mirror reflection in daylight. They and ε are means over polarisations. The film is free-standing and has that mean ε, and the sunlight is AM1.5G. The sphere is far smaller than the wavelength, and a value for a range is a mean over photon energy.", "These are the figures of the magnetic order that is given, and can change much with that order. The plasma energy and colour can be far off if the moments are false.", "The lowest plasmon is taken as the first energy at which ε₁ rises through zero with an ε₂ under 2, or under 5 if that zero is sharp. The strongest peak of energy loss can lie far higher. Over 8 eV ε₁ often grazes zero, so the plasmon can be many eV wide, and another zero could have counted. Its energy hasn't been tested against measurement.", "The remaining notes are on the crystal's structure and ground state.", "r²SCAN puts the magnetic metals Cr, Fe and Co too low in energy beside many of their compounds, so one that has been made can seem unstable, most of all where that element is among its competing phases.", "r²SCAN can give a metal moments that are too large, or that the real one lacks, and can choose the wrong order."], "structure": {"cell": {"a": 2.98, "c": 8.419}, "sites": [["V", "2g", 0, 0, 0.1729], ["Fe", "1c", 0.5, 0.5, 0], ["Fe", "2h", 0.5, 0.5, 0.3274], ["Zn", "1b", 0, 0, 0.5]], "relaxed_in": "r²SCAN", "starting_structure": "a calculated one from the Alexandria database"}, "values": {"unscreened_plasma_energy_of_free_electrons_eV": 2.89, "least_unscreened_plasma_energy_over_polarisations_eV": 1.68, "polarisation_of_plasmon_and_onset": "across c", "lowest_plasmon_eV": 15.06, "interband_onset_eV": null, "reflectance_percent": {"450 nm": 52, "550 nm": 57, "633 nm": 59, "650 nm": 60}, "permittivity_at_633_nm": {"ε1": 1.5, "ε2": 30}, "interband_ε2": {"0.5 eV": 47, "0.75 eV": 44, "1 eV": 40, "1.25 eV": 40, "1.5 eV": 37, "2 eV": 29, "3 eV": 20, "5 eV": 9.1}, "colour_CIELAB": {"L*": 80, "a*": 1, "b*": 4, "C*": 4}, "sunlight_absorbed_by_an_opaque_piece_percent": 41, "daylight_through_a_10_nm_film_percent": 18, "width_of_hyperbolic_range_eV": 0.0, "absorption_of_a_small_sphere_in_water_um2_per_um3": {"400 to 700 nm": 11, "700 to 1350 nm": 3.4}, "mean_interband_ε2_from_800_to_2500_nm": 41}, "ground_state": {"method": "r²SCAN", "program": "dft", "energy_above_hull_meV_per_atom": 113, "magnetic_order": "antiferromagnetic"}, "notes_on_the_results": {"notes": ["The free electrons' plasma energy is 2.89 eV (3.3 across c and 1.7 along c). The plasmon is given for light polarised across c, where the crystal conducts best. That polarisation's ε₁ first rises through zero at 0.51 eV, but with an ε₂ of 50 that is too damped to count as a plasmon. The lowest zero that is sharp, or has little loss, is the plasmon at 15.06 eV.", "For light polarised across c, the ε₂ of the transitions between bands is already over 1 at 0.3 eV, the lowest energy that is looked at, so no onset is given. A clear window, in which it stays under 1 just above the plasmon, is looked for only where the plasmon lies under 5 eV.", "At 633 nm, by axis, ε is −0.89 + 25i across c and 6.2 + 38i along c. Depending on the polarisation, it reflects 58% across c and 61% along c, a contrast of 3 points.", "The absorption of a small sphere of it in water has no strong, clear peak between 0.5 and 5 eV, but rises to 55 μm² per μm³ by 5 eV. The sphere's plasmon needs ε₁ near −3.5 and a small ε₂.", "From 2.05 eV to 2.46 eV, ε₁ is negative for one polarisation and positive for another, and that is the widest of several such stretches. But to count as hyperbolic it has to be larger in size than ε₂ in both, and no such range is 0.05 eV wide. Within that stretch it comes nearest at 2.20 eV, where ε is 2.4 + 23i across c and −6.0 + 29i along c."]}, "run_times": {"this_property": ["r²SCAN single point with independent-particle optics (12 atoms, 576 k-points, 288-point k-mesh for the optics, 187 bands, k·p interpolation between the k-points, spin-polarised): 74 s on 16 vCPUs (AMD EPYC)."]}}